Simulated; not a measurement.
{"film": "amorphous InGaZnO₄ of low density (5.24 g/cm³)", "defect": "an oxygen vacancy", "method": "Plane-wave PAW DFT in VASP 6.6.1, with the potentials In_d, Ga_d_GW, Zn, O and H, at 450 eV, in a periodic amorphous cell of about 72 metal atoms, made self-consistent at the one k-point (¼, ¼, ¼). Each run begins with a rough one in PBEsol, which in a charged cell gives a BRMIX warning, as it starts from neutral atoms. Every run is a single point at a structure that r²SCAN relaxed in our DFT code, in a cell that a learned potential had quenched. A defect's structure is a minimum from a search about one site. It needn't be the lowest there, nor its charge the stable one. The cell has one defect for about 100 O, and a uniform background cancels any charge. Its O are matched to the perfect film's by the least movement, which also names any vacant site, and a distance from the defect is from the nearest of that site and its H. r²SCAN and LAK are meta-GGAs, and HSE06 is a screened hybrid. A shift is a core electron's binding energy, as XPS sees it, less its element's mean in the perfect cell. An initial-state shift has no hole, and is that of the depth of r²SCAN's 1s level, for the metals too. A shift with the hole comes from the cost in total energy of taking an electron from one atom's O 1s, In 3d, Ga 2p or Zn 2p shell and out of the cell, while the valence electrons relax, without spin, and the atoms and the other core electrons are held. That cost less the 1s level's depth is set against its mean over eight O, or two atoms of that metal, drawn at random from the perfect cell, and the difference is added to the initial-state shift. A defect's cell is aligned with the perfect one on the levels of the half of the atoms that lie furthest from the defect. The atoms described are any hydroxyl's O, the nearest metal to any H on metal and, where electrons are trapped, the nearby metal or pair of metals whose spheres gain most s electrons in r²SCAN. Beside an H, those must also match the metals that hold the electrons in our DFT code. If that leaves no O or no metal, the most changed one is added, which is that within 4 Å whose 1s level the defect moves most, up or down. In, Ga and Zn count as bonded to O within 2.65, 2.35 and 2.5 Å, and to H within 2.45, 2.2 and 2.25, and H to O within 1.3.", "film's_making": "The film is modelled by 8 cubic, periodic and stoichiometric cells of 168 atoms, with no surface and no hydrogen of their own. A learned potential cooled each from a melt, at 10 K/ps from 1,900 to 700 K, in a swollen box that it then released, which left it less dense, with wider voids. r²SCAN relaxed the cells to zero pressure, though a cube keeps a shear stress of about 1 GPa, and aged them: it put a vacancy (neutral, and +2) or a proton at each O, or a hydride beside each metal atom, relaxed, undid that and relaxed again, and kept any form that was over 0.04 eV lower with no O–O or metal–metal bond. A wider search can still find lower ones. A sputtered or ALD film isn't made so, and its structure may differ.", "known_errors": "An initial-state shift can have the wrong sign beside a defect: in our first 450 or so defects, r²SCAN's hole added 0.4 to 1.0 eV at a hydroxyl, and took 0.3 to 1.0 eV from a metal with trapped electrons, 0.2 ± 0.1 from a hydride's metal and 0.1 ± 0.2 from an O beside a vacancy. Beside a charged defect that was alone, with no free carriers, the shifts would be roughly 0.2 eV higher for each positive charge and lower for each negative one, which can be 100% of them, and that isn't added. The few drawn atoms leave the zero of the shifts with a hole unsure by about 0.04 eV, or 8% of a shift of 0.5 eV. In five defects' cells, a cutoff of 600 eV or four k-points moved r²SCAN's shifts by at most 0.01 eV, or 2% of their mean size. Between gases, such shifts were within about 5% of those of PySCF with all electrons, though each metal had only two or three gases. No larger cell was tried, and no second code has repeated a film.", "lab_check": "Against hydroxyls' measured O 1s shifts in eight crystalline hydroxides and oxyhydroxides, r²SCAN's were 14% (0.16 eV) off on average, mostly too small, which passes our bar of 25%. LAK's and HSE06's were 12% off. In amorphous InGaZnO₄, ZnGa₂O₄ and ZnAl₂O₄, seven separations of O 1s from a metal's line, less the same in that metal's own oxide, were 92% (0.23 eV) off in r²SCAN, which misses that bar, though the sources themselves scatter by 0.1 to 0.3 eV. The shifts of metal–metal bonds in GaSe and InSe had the right sign and were 33% too small, but are too few for a test. No shift at a vacancy or a hydride was checked.", "series": "XPS shifts: oxygen vacancies in amorphous InGaZnO₄ of low density (5.24 g/cm³)", "cell": {"name": "cell 8, site 141", "atoms_with_no_defect": "In24 Ga24 Zn24 O96", "side_Å": 13.34, "film's_density_g/cm³": 5.24}, "charge": "0", "metals_about_the_vacant_site_in_the_perfect_film": "Ga2Zn", "atoms_within_4_Å_of_the_defect_or_described_below,_by_their_numbers_in_this_cell,_xyz_in_Å": "the vacant site: 0.00 0.00 0.00; Ga 46: -1.19 0.21 -0.80; Ga 33: 1.27 0.82 -0.40; Zn 63: 0.40 -1.41 1.62; O 72: -2.49 -0.29 0.40; O 95: 2.03 -1.63 0.69; O 114: -1.19 -0.73 -2.41; O 94: 2.42 0.02 -1.62; O 105: 1.02 2.55 -1.16; O 91: -1.82 1.86 -1.72; O 127: 2.59 1.63 0.69; O 149: -0.53 -0.61 3.05; Ga 38: -0.70 3.08 -0.92; In 23: 2.21 -2.02 -1.43; O 87: -1.17 3.00 0.88; O 160: -0.72 -3.04 1.37; Zn 52: -2.60 -2.20 0.77; O 85: 0.54 -3.48 -1.51", "atoms": [{"line": "O 1s of atom 95", "is": "the most changed O within 4 Å", "neighbours_(and_how_many_O_each_metal_has)": "Zn at 1.89 Å (3 O), In at 2.11 Å (5 O), In at 2.17 Å (5 O)", "from_the_defect_Å": 2.7, "in_the_perfect_film": "Zn at 1.95 Å (4 O), In at 2.08 Å (5 O), In at 2.13 Å (5 O)", "moved_from_there_Å": 0.07, "initial-state_shift_in_r²SCAN_eV": 0.04, "of_which_the_change_from_the_perfect_film_eV": 0.37, "shift_with_the_hole_eV": {"r²SCAN": -0.21, "LAK": -0.2, "HSE06": -0.22}}, {"line": "Ga 2p of atom 33", "is": "a metal with a share of the trapped electrons", "neighbours": "O at 1.86, 1.89 and 1.91 Å; nearest metal Ga at 2.57 Å", "from_the_defect_Å": 1.57, "in_the_perfect_film": "O at 1.81, 1.82, 1.84 and 1.86 Å; nearest metal In at 3.10 Å", "moved_from_there_Å": 0.27, "s_electrons_gained_in_r²SCAN": 0.07, "initial-state_shift_in_r²SCAN_eV": 0.1, "of_which_the_change_from_the_perfect_film_eV": 0.25, "shift_with_the_hole_eV": {"r²SCAN": -0.43, "LAK": -0.4, "HSE06": -0.44}}, {"line": "Ga 2p of atom 46", "is": "a metal with a share of the trapped electrons", "neighbours": "O at 1.84, 1.87 and 1.99 Å; nearest metal Ga at 2.57 Å", "from_the_defect_Å": 1.45, "in_the_perfect_film": "O at 1.80, 1.83, 1.84 and 1.92 Å; nearest metal Ga at 3.02 Å", "moved_from_there_Å": 0.42, "s_electrons_gained_in_r²SCAN": 0.07, "initial-state_shift_in_r²SCAN_eV": 0.27, "of_which_the_change_from_the_perfect_film_eV": 0.35, "shift_with_the_hole_eV": {"r²SCAN": -0.23, "LAK": -0.22, "HSE06": -0.24}}], "other_atoms_within_4_Å": {"columns": "the atom (and its neighbours), its distance from the defect in Å, its initial-state shift in r²SCAN, and the change in that from the perfect film, in eV", "rows": ["Zn 63 (3 O, was 4 O) 2.18 0.73 0.96", "O 72 (GaZn2) 2.54 -0.06 0.14", "O 114 (In2Ga) 2.79 -0.23 -0.05", "O 94 (In2Ga) 2.91 -0.23 -0.06", "O 105 (InGa2) 2.98 -0.24 -0.20", "O 91 (In2Ga2) 3.12 0.25 -0.16", "O 127 (In3Ga) 3.14 -0.12 -0.12", "O 149 (In2Zn2) 3.16 0.18 0.22", "Ga 38 (4 O) 3.29 0.10 -0.08", "In 23 (5 O) 3.32 -0.04 0.08", "O 87 (Ga2Zn) 3.34 0.30 -0.01", "O 160 (GaZn3) 3.41 0.35 0.11", "Zn 52 (4 O) 3.49 0.20 0.04", "O 85 (In3Ga) 3.83 0.48 0.05"]}, "initial-state_shifts_in_r²SCAN_of_the_cell's_95_O": {"mean_change_from_the_perfect_film_of_the_11_within_4_Å_eV": 0.03, "greatest_eV": {"here": 0.74, "at_the_same_sites_in_the_perfect_film": 0.76}, "number_over_+0.8_eV": {"here": 0, "at_the_same_sites_in_the_perfect_film": 0}}, "mean_seconds_for_one_hole_on_16_vCPUs,_with_the_last_two_starting_from_r²SCAN's_orbitals": {"the start in PBEsol": 256, "r²SCAN": 405, "LAK": 506, "HSE06": 2383}, "run_times": ["r²SCAN ground state, with core levels and field gradients, in VASP, 2 runs (167 to 168 atoms): 531 to 573 s each on 16 vCPUs (AMD EPYC).", "single points with a core hole in r²SCAN, then LAK, then HSE06, in VASP, 3 runs (167 atoms): 3,078 to 4,427 s each on 16 vCPUs (AMD EPYC, Intel Xeon).", "LAK ground state, with core levels and field gradients, in VASP (167 atoms): 767 s on 16 vCPUs (AMD EPYC).", "HSE06 ground state, with core levels and field gradients, in VASP (167 atoms): 2,431 s on 16 vCPUs (AMD EPYC)."]}